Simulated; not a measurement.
{"formula": "C32H32N2O4Zn", "space_group": "C2", "property": "effective masses", "method": {"name": "r²SCAN+rVV10 without spin–orbit coupling or phonons, as the bare bands' conductivity masses, averaged over each edge's carriers at 300 K", "program": "The DFT code and BoltzTraP2 26.3.1"}, "notes": ["A carrier's mass is the harmonic mean over directions.", "The distance to the next band is the least at one k-point, among the states within 0.1 eV of the edge.", "A density-of-states mass gives the effective density of states at 300 K, and can lie under the conductivity mass where a band isn't parabolic.", "Values are capped at 50 mₑ. A heavier mass is only rough, and the interpolation's noise can make it far too light.", "Coordinates of k are in the reciprocal axes of the conventional cell.", "The remaining notes are on the crystal's structure and ground state.", "In a crystal of molecules, the gap in r²SCAN+rVV10 was typically 35 to 45% narrower than by G₀W₀ in our tests."], "caution": "The crystal's structure or ground state is in some doubt; see the notes after the results.", "structure": {"cell": {"a": 17.445, "b": 8.312, "c": 12.057, "beta": 132.54}, "sites": [["N", "4c", 0.1338, -0.0091, 0.1448], ["H", "4c", 0.0538, 0.9111, 0.6151], ["H", "4c", -0.0074, 0.3435, 0.3238], ["H", "4c", 0.0616, 0.5577, 0.2692], ["H", "4c", 0.0635, 0.6796, 0.4591], ["H", "4c", 0.0556, 0.6663, -0.0103], ["H", "4c", 0.0936, 0.2573, 0.5882], ["H", "4c", 0.1657, 1.0212, 0.8679], ["H", "4c", 0.129, 0.4402, 0.1886], ["H", "4c", 0.1678, 0.3977, 0.0881], ["H", "4c", 0.1705, 0.551, 0.7296], ["H", "4c", 0.2439, 0.1369, 0.0891], ["H", "4c", 0.1802, 0.4675, 0.8736], ["H", "4c", 0.2273, 0.8032, 0.1792], ["H", "4c", 0.2445, 0.9018, 0.3585], ["H", "4c", 0.2662, 0.8049, 0.7337], ["H", "4c", 0.2391, 0.4191, 0.4471], ["Zn", "2a", 0, 0.107, 0], ["C", "4c", -0.0126, 0.6604, 0.7605], ["C", "4c", 0.013, 0.728, 0.3456], ["C", "4c", 0.052, 0.8572, 0.6951], ["C", "4c", 0.0519, 0.2512, 0.3753], ["C", "4c", 0.0529, 0.7219, 0.9057], ["C", "4c", 0.0665, 0.1794, 0.284], ["C", "4c", 0.1162, 0.9201, 0.84], ["C", "4c", 0.1176, 0.8532, 0.9472], ["C", "4c", 0.1078, 0.2037, 0.5216], ["C", "4c", 0.1459, 0.0589, 0.3541], ["C", "4c", 0.176, 0.9792, 0.2833], ["C", "4c", 0.1838, 0.0828, 0.5883], ["C", "4c", 0.1906, 0.911, 0.1086], ["C", "4c", 0.2029, 0.013, 0.5054], ["C", "4c", 0.1954, 0.4147, 0.1997], ["C", "4c", 0.2243, 0.5233, 0.8496], ["O", "4c", 0.0083, 0.2266, 0.1449], ["O", "4c", 0.2334, 0.0454, 0.7337]], "relaxed_in": "r²SCAN+rVV10", "starting_structure": "a measured one from the Crystallography Open Database"}, "values": {"electron_mass_mₑ": 6.1, "electron_masses_by_direction_mₑ": {"along c": 2.3, "along b": 39, "normal to the bc plane": 40}, "electron_density_of_states_mass_mₑ": 9.1, "effective_density_of_conduction_states_at_300_K_per_cm3": 6.9e+20, "conduction_bottom_at": "near k = (0, 0.33, 0)", "distance_to_the_next_conduction_band_eV": 0.07, "hole_mass_mₑ": 14, "hole_masses_by_direction_mₑ": {"at 4° from the normal to the ab plane": 8.8, "along b": 11, "at 4° from a": "over 50"}, "hole_density_of_states_mass_mₑ": 9.4, "effective_density_of_valence_states_at_300_K_per_cm3": 7.2e+20, "valence_top_at": "zone-boundary point k = (0, 0, 0.5)", "distance_to_the_next_valence_band_eV": 0.0}, "ground_state": {"method": "r²SCAN+rVV10", "program": "dft", "energy_above_hull_meV_per_atom": 184, "magnetic_order": "none"}, "notes_on_the_results": {"notes": ["Holes, whose edge lies at the zone-boundary point k = (0, 0, 0.5): 8.82 mₑ at 4° from the normal to the ab plane, 10.8 along b and 520 at 4° from a, with a harmonic mean of 14.4. Their density-of-states mass, with all bands and valleys, is 9.41 mₑ. At the edge's own wavevector, the next band lies 0.16 eV lower. Among the states within 0.1 eV of the edge, that vertical distance falls to zero.", "The remaining notes are on the crystal's structure and ground state.", "The crystal's relaxation moved far from the starting structure.", "Its volume ends 8% smaller than in the measured structure from which it began. The calculation leaves out thermal and zero-point expansion."], "on_the_method": {"known_error": "We have no test on crystals of molecules or on bands as narrow as its electrons' and holes', whose masses depend strongly on the functional, and whose real carriers often hop as small polarons."}}, "run_times": {"this_property": ["r²SCAN+rVV10 single point with band energies, 6 runs (71 atoms, 18 k-points): from 19 s (bands at 1 k-point) to 3.5 min (bands at 320 k-points) on 16 vCPUs, summing to 7.3 min.", "BoltzTraP2, band interpolation and Boltzmann transport (71 atoms, 4 bands, 360 irreducible k-points): 2 s on 4 vCPUs (Intel Xeon).", "Together these used 1.9 vCPU-hours."]}}